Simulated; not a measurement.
{"material": "amorphous SiO₂/largely crystalline HfO₂ with an oxide layer of 75% Yb and 25% Be", "family": "dipole layers between amorphous silica and largely crystalline hafnia", "design": {"dopant": "Be", "codopant": "Yb", "share": 75}, "added_cations_1e14_per_cm2": {"Be": 1.81, "Yb": 5.44}, "method": "Learned potentials made this structure. NEP89 quenched the two films, and PET-MAD relaxed them, and then, with every mass set to 25 u, melted the middle of the stack at 5000 K, held it at 3200 K for 4.5 ps, cooled it to 1400 K in 9 ps and then to 100 K, and relaxed it. r²SCAN in VASP at 420 eV (PAW, Γ point, dipole correction) then relaxed it for up to 12 steps, towards 0.12 eV/Å. Atoms tagged 0 stayed where the potentials put them, and those tagged 2 moved as one body. A threshold shift is the vacuum step of a blank, which is the same stack with a layer of HfO₂, less this stack's. The learned potential is poor for open 4f shells, so it melted Lu in place of Yb, and only the DFT relaxation tells the two apart. There Yb is trivalent, with its 4f electrons held in the core, so their levels are left out of the gap. Our DFT code has no PAW file of Eu, Gd or Yb with 4f in the core, so VASP calculated these cells. The undoped ones are our DFT code's.", "check_against_measurements": "This method missed its check: for six elements, differences between mean shifts were 0.32 V off, where 0.25 was allowed and predicting no change gives 0.44. That supports a large change's direction, and not its size. The other quantities are unchecked. No measured shift was compared for Be. No measured shift was compared for Yb.", "limits": "There is no silicon channel, gate metal or fixed charge, and the layer was put at the interface by hand. The potentials have no explicit long-range electrostatics. PET-MAD's energies favour large dipoles more than r²SCAN's do, so it probably exaggerates differences between layers. The slab's free faces can set its gap. The melt's height is fixed by an assumed volume for each oxide, which the added thickness mostly repeats.", "note": "This is one small glass. Its step scatters from glass to glass by 0.6 to 1.2 V, depending on the layer, so only the mean of many is a prediction. A state's shares are of its weight inside VASP's PAW spheres, and another division would give other shares.", "zero_of_the_shifts": "The blank only adds HfO₂ to HfO₂, which should shift nothing, yet its vacuum step lies 0.26 ± 0.05 V from that of the stack with no layer, for an unknown cause. So the zero of these shifts is unsure by about that much, and those from the blank were mostly more negative than the measured ones.", "threshold_shift_of_all_cells_V": {"mean": -0.31, "standard_error": 0.082, "cells": 125, "mean_from_the_stack_with_no_layer": -0.051}, "r2SCAN": {"vacuum_step_hafnia_less_silica_eV": -1.388, "slab_gap_eV": 3.615, "highest_filled_state_shares": {"O": 0.89, "Si": 0.0, "Hf": 0.01, "Yb": 0.1, "Be": 0.0}, "lowest_empty_state_shares": {"O": 0.18, "Si": 0.0, "Hf": 0.81, "Yb": 0.01, "Be": 0.0}, "threshold_shift_V": 0.614, "largest_force_left_eV_per_angstrom": 0.538, "dopants": {"Be": {"effective_coordination_number": 2.99, "oxygen_bond_angstrom": 1.55, "share_of_its_oxygens_on_Si": 0.83, "share_of_its_oxygens_on_Hf": 0.17}, "Yb": {"effective_coordination_number": 5.16, "oxygen_bond_angstrom": 2.235, "share_of_its_oxygens_on_Si": 0.57, "share_of_its_oxygens_on_Hf": 0.54}}, "Si_O_Si_bridges": 39, "oxygens_on_one_Si": 18, "O_O_bonds": 0}, "structure_from_the_learned_potentials": {"cell_angstrom": [10.5, 10.5, 29.0], "elements": "O O O O O O Si O O O O Si O Si O O O O O O Si Si O O O Si O O Si Si O O Si O O O Si Si O O O Si O Si O Si O O O O O Si Si Si O O Si Si O Si O Si O Si O O O Si O O O Si O O O Hf O O O Hf Hf Hf O O O Hf Hf O O O O O O O O O O O Hf O O Hf O Hf O Hf O O Hf Hf O O Hf O O Hf Hf Hf O O O O O Hf Hf Hf O O O O O O Hf O O O Hf Hf O O Hf Hf O O O O O O Yb O O O Yb Yb O Yb O O Be Yb Yb O Be", "tags": "1000110101101101010001000110101111010011010010111001100011011011001000101211222212112122121222211111122121122121211221122221211112122112111222121111111111111111111", "positions_angstrom": [[9.212, 6.56, 13.004], [0.661, 9.747, 8.303], [6.392, 0.08, 6.038], [7.056, 6.276, 7.927], [9.273, 1.175, 11.916], [6.672, 4.572, 10.019], [3.548, 4.322, 8.549], [3.073, 9.179, 12.58], [1.014, 5.761, 5.68], [2.0, 8.497, 10.287], [0.134, 0.371, 16.315], [2.032, 4.522, 5.978], [0.616, 4.891, 13.322], [6.446, 9.309, 10.045], [0.21, 8.219, 6.184], [8.592, 2.067, 9.574], [8.786, 9.761, 7.027], [3.795, 5.431, 9.672], [6.623, 9.384, 8.452], [3.448, 2.837, 9.197], [7.683, 5.137, 8.858], [4.687, 9.099, 12.396], [4.848, 4.446, 7.58], [6.923, 8.059, 6.102], [3.56, 4.6, 5.327], [10.097, 6.666, 9.628], [8.794, 4.334, 11.94], [0.083, 6.417, 8.091], [1.648, 9.955, 9.589], [8.781, 2.547, 8.052], [4.947, 9.164, 10.762], [0.955, 2.715, 12.084], [5.139, 10.184, 14.882], [5.254, 10.325, 13.27], [0.452, 0.403, 5.924], [0.842, 0.712, 13.53], [10.4, 6.648, 6.481], [6.131, 1.59, 6.605], [0.369, 5.945, 10.914], [6.42, 3.634, 17.349], [1.228, 3.154, 5.53], [0.412, 1.224, 12.007], [7.602, 1.926, 7.164], [0.953, 1.858, 6.491], [9.709, 8.16, 9.998], [5.069, 4.354, 5.973], [8.734, 5.83, 9.811], [2.942, 6.663, 12.129], [7.004, 2.561, 11.64], [2.431, 1.623, 7.1], [10.278, 2.245, 7.545], [2.121, 8.026, 11.85], [8.017, 1.451, 10.967], [3.51, 1.493, 8.292], [5.62, 2.829, 5.653], [5.017, 1.381, 7.758], [9.2, 1.17, 16.576], [7.222, 4.163, 11.564], [8.871, 6.285, 5.994], [10.045, 5.364, 12.225], [0.975, 0.344, 10.755], [7.275, 6.494, 6.336], [5.357, 7.679, 12.875], [9.624, 8.127, 13.239], [2.263, 4.556, 7.591], [8.531, 4.134, 7.92], [7.136, 0.133, 10.652], [10.399, 9.663, 6.857], [6.222, 5.468, 5.581], [3.064, 0.186, 9.102], [0.77, 8.222, 12.786], [7.186, 9.444, 6.917], [2.043, 7.582, 15.322], [4.089, 10.274, 23.661], [4.373, 8.964, 19.518], [9.423, 7.894, 19.551], [9.325, 2.627, 21.659], [7.585, 7.834, 23.615], [7.591, 10.276, 23.664], [5.836, 3.875, 23.243], [5.738, 10.472, 19.556], [7.588, 1.216, 22.138], [0.96, 4.021, 19.211], [0.451, 9.264, 19.492], [4.087, 2.581, 23.611], [7.428, 8.276, 16.822], [4.091, 6.461, 22.138], [9.338, 0.097, 21.85], [1.224, 4.646, 15.844], [4.086, 5.024, 23.669], [2.554, 6.776, 17.892], [2.331, 2.621, 21.658], [0.591, 5.021, 23.673], [9.333, 7.875, 21.658], [5.84, 0.098, 21.846], [8.85, 2.521, 15.736], [7.505, 6.417, 15.737], [7.629, 6.761, 20.014], [2.377, 8.012, 19.47], [3.202, 3.556, 14.437], [0.722, 1.512, 20.008], [5.841, 9.126, 23.236], [5.834, 2.624, 21.655], [3.573, 7.906, 16.514], [7.586, 5.026, 23.673], [1.011, 0.357, 18.268], [7.761, 3.812, 19.769], [0.581, 2.579, 23.614], [9.335, 3.876, 23.248], [6.076, 2.926, 19.385], [5.84, 5.345, 21.854], [2.365, 1.75, 17.89], [7.588, 6.464, 22.143], [5.788, 1.212, 18.003], [3.992, 6.566, 20.075], [2.342, 9.123, 23.236], [0.592, 6.458, 22.141], [6.094, 6.222, 14.271], [4.276, 3.813, 19.176], [2.347, 7.87, 21.651], [7.581, 2.582, 23.616], [4.095, 7.832, 23.609], [9.34, 5.348, 21.861], [2.615, 2.814, 19.528], [4.088, 1.212, 22.136], [7.913, 4.3, 16.319], [9.281, 4.497, 17.761], [7.057, 9.03, 18.796], [2.371, 9.317, 17.797], [0.597, 7.829, 23.608], [4.21, 1.302, 20.074], [2.34, 5.343, 21.851], [9.339, 9.127, 23.241], [3.669, 9.721, 15.409], [0.529, 6.727, 19.854], [0.589, 10.27, 23.667], [9.602, 3.125, 19.475], [5.723, 7.341, 19.481], [7.919, 0.144, 16.596], [2.336, 0.095, 21.847], [0.587, 1.211, 22.14], [2.337, 3.874, 23.244], [9.72, 8.635, 14.756], [5.841, 7.873, 21.651], [5.591, 7.395, 17.471], [7.267, 1.209, 20.084], [6.138, 9.004, 15.408], [9.554, 1.594, 18.128], [0.729, 5.486, 17.633], [7.039, 7.886, 10.517], [6.225, 5.205, 12.368], [9.186, 7.65, 17.612], [4.81, 3.178, 15.71], [1.173, 9.519, 14.775], [6.364, 4.269, 14.811], [5.038, 6.43, 10.941], [4.38, 6.319, 15.217], [5.599, 1.149, 15.476], [8.519, 8.286, 10.938], [1.165, 2.959, 14.176], [2.375, 5.719, 14.288], [8.67, 8.944, 12.295], [6.53, 0.876, 16.722]]}, "structure_after_r2SCAN": {"cell_angstrom": [10.5, 10.5, 29.0], "elements": "O O O O O O Si O O O O Si O Si O O O O O O Si Si O O O Si O O Si Si O O Si O O O Si Si O O O Si O Si O Si O O O O O Si Si Si O O Si Si O Si O Si O Si O O O Si O O O Si O O O Hf O O O Hf Hf Hf O O O Hf Hf O O O O O O O O O O O Hf O O Hf O Hf O Hf O O Hf Hf O O Hf O O Hf Hf Hf O O O O O Hf Hf Hf O O O O O O Hf O O O Hf Hf O O Hf Hf O O O O O O Yb O O O Yb Yb O Yb O O Be Yb Yb O Be", "tags": "1000110101101101010001000110101111010011010010111001100011011011001000101211222212112122121222211111122121122121211221122221211112122112111222121111111111111111111", "positions_angstrom": [[9.436, 6.465, 13.024], [0.661, 9.747, 8.303], [6.392, 0.08, 6.038], [7.056, 6.276, 7.927], [9.302, 1.108, 11.922], [6.719, 4.519, 10.016], [3.548, 4.322, 8.549], [3.184, 9.22, 12.606], [1.014, 5.761, 5.68], [2.047, 8.541, 10.282], [0.718, 0.459, 16.069], [2.032, 4.522, 5.978], [0.923, 4.921, 13.196], [6.473, 9.306, 10.037], [0.21, 8.219, 6.184], [8.617, 2.063, 9.578], [8.786, 9.761, 7.027], [3.851, 5.431, 9.668], [6.623, 9.384, 8.452], [3.448, 2.837, 9.197], [7.683, 5.137, 8.858], [4.814, 9.123, 12.379], [4.848, 4.446, 7.58], [6.923, 8.059, 6.102], [3.56, 4.6, 5.327], [10.109, 6.654, 9.621], [8.928, 4.313, 11.93], [0.083, 6.417, 8.091], [1.654, 9.975, 9.57], [8.781, 2.547, 8.052], [4.969, 9.117, 10.721], [0.91, 2.765, 12.064], [5.783, 10.33, 14.649], [5.53, 10.384, 13.049], [0.452, 0.403, 5.924], [1.007, 0.681, 13.406], [10.4, 6.648, 6.481], [6.131, 1.59, 6.605], [0.458, 5.898, 10.817], [7.415, 3.271, 16.961], [1.228, 3.154, 5.53], [0.439, 1.248, 11.97], [7.602, 1.926, 7.164], [0.953, 1.858, 6.491], [9.754, 8.146, 10.037], [5.069, 4.354, 5.973], [8.728, 5.846, 9.818], [3.095, 6.719, 12.038], [7.085, 2.566, 11.666], [2.431, 1.623, 7.1], [10.278, 2.245, 7.545], [2.253, 8.069, 11.815], [8.059, 1.435, 10.973], [3.51, 1.493, 8.292], [5.62, 2.829, 5.653], [5.017, 1.381, 7.758], [9.872, 1.406, 16.25], [7.344, 4.161, 11.548], [8.871, 6.285, 5.994], [10.255, 5.278, 12.164], [0.975, 0.402, 10.688], [7.275, 6.494, 6.336], [5.483, 7.711, 12.865], [9.779, 8.046, 13.217], [2.263, 4.556, 7.591], [8.531, 4.134, 7.92], [7.186, 0.113, 10.644], [10.399, 9.663, 6.857], [6.222, 5.468, 5.581], [3.064, 0.186, 9.102], [0.892, 8.233, 12.753], [7.186, 9.444, 6.917], [2.508, 7.704, 15.122], [4.742, 10.554, 23.257], [5.043, 9.168, 19.144], [9.937, 8.254, 19.179], [9.979, 2.907, 21.255], [8.239, 8.114, 23.211], [8.244, 10.556, 23.26], [6.49, 4.155, 22.839], [6.412, 10.607, 19.189], [8.241, 1.496, 21.734], [1.533, 4.295, 18.849], [0.909, 9.605, 19.166], [4.74, 2.861, 23.206], [8.253, 8.393, 16.289], [4.745, 6.741, 21.733], [9.992, 0.377, 21.446], [1.508, 4.895, 15.663], [4.739, 5.304, 23.265], [3.084, 6.926, 17.648], [2.985, 2.901, 21.254], [1.245, 5.301, 23.269], [9.987, 8.155, 21.254], [6.494, 0.378, 21.442], [9.83, 2.747, 15.289], [8.046, 6.496, 15.487], [8.264, 6.987, 19.65], [2.978, 8.201, 19.144], [3.521, 3.648, 14.504], [1.43, 1.786, 19.63], [6.494, 9.406, 22.832], [6.487, 2.904, 21.251], [4.14, 7.974, 16.257], [8.24, 5.306, 23.269], [1.619, 0.574, 17.965], [8.307, 4.028, 19.446], [1.235, 2.859, 23.21], [9.989, 4.156, 22.844], [6.707, 3.031, 18.964], [6.493, 5.625, 21.449], [2.95, 1.985, 17.462], [8.242, 6.744, 21.739], [6.269, 1.229, 17.642], [4.665, 6.777, 19.679], [2.995, 9.403, 22.832], [1.245, 6.738, 21.737], [6.47, 6.267, 14.162], [4.913, 3.832, 18.148], [3.001, 8.15, 21.247], [8.234, 2.863, 23.212], [4.749, 8.112, 23.205], [9.993, 5.629, 21.457], [3.206, 3.081, 19.05], [4.741, 1.492, 21.732], [8.598, 4.392, 15.903], [9.763, 4.699, 17.458], [7.837, 9.192, 18.388], [2.919, 9.502, 17.562], [1.25, 8.109, 23.204], [4.906, 1.614, 19.695], [2.993, 5.623, 21.447], [9.992, 9.408, 22.837], [4.419, 9.739, 15.297], [1.127, 7.066, 19.528], [1.243, 10.55, 23.262], [10.168, 3.399, 19.112], [6.383, 7.547, 19.042], [8.535, 0.529, 16.224], [2.99, 0.375, 21.443], [1.24, 1.491, 21.736], [2.991, 4.155, 22.839], [9.901, 8.581, 14.76], [6.494, 8.153, 21.247], [6.148, 7.602, 17.072], [7.932, 1.418, 19.662], [6.94, 9.245, 15.031], [10.235, 1.883, 17.773], [1.1, 5.899, 17.384], [7.091, 7.891, 10.511], [6.386, 5.267, 12.319], [9.962, 7.676, 17.28], [5.118, 3.261, 15.843], [1.492, 9.523, 14.586], [6.71, 4.395, 14.775], [5.109, 6.448, 10.914], [4.763, 6.322, 15.111], [6.141, 1.345, 15.159], [8.557, 8.271, 10.961], [1.394, 3.043, 14.143], [2.755, 5.744, 14.187], [8.706, 8.818, 12.369], [7.159, 1.241, 16.368]]}, "run_times": ["melt and quench of 2 cells with the learned potential PET-MAD, 64 runs (163 atoms): 3,358 to 9,322 s each on 4 vCPUs (AMD EPYC).", "r²SCAN relaxation in VASP, 128 runs (163 atoms): 1,114 to 22,033 s each on 16 vCPUs (AMD EPYC, Intel Xeon).", "HSE06 single point in VASP, 4 runs (163 atoms): 1,211 to 2,397 s each on 16 vCPUs (AMD EPYC, Intel Xeon)."]}